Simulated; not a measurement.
{"molecule": "InH2(OEt)", "what": "The cross section and rate for the ionisation of ethoxodihydridoindium by electrons, with its polarisability, in the gas", "formula": "C2H7InO", "ligands": {"OEt": "ethoxo"}, "about": "Each species is calculated as one molecule in vacuum, in its lowest form found. Molecules are chosen to fill series, and some have never been made.", "series": ["The ions of MH2(OEt), in the gas", "The ions of In(OEt)X2, in the gas", "The ions of InH2X, in the gas", "The ions of InHₙ(OEt), in the gas", "The ions of InH₃₋ₙ(OEt)ₙ, in the gas"], "method": {"structure": "The lowest form found of the neutral, a singlet, from starts that the learned potential OrbMol-v2 proposed. It was relaxed in ωB97X-D3(BJ), in PySCF.", "cross_section": "The binary-encounter-Bethe (BEB) model of Kim and Rudd (Phys. Rev. A 50, 3954), a formula with no fitted constant, on the binding and kinetic energies of Hartree–Fock orbitals from PySCF 2.15.1. Those are in def2-TZVP. The level with the largest share (92%) of the orbital that ωB97X-D3(BJ)'s ion lacks is moved to ωB97M-V's vertical ionisation energy, as is any that lies above that, and the others keep Hartree–Fock's energies, which are often too deep. The rates depend strongly on those levels, so they're rougher than the peak. It's the total over all the ions that a collision gives, but leaves out excitation followed by autoionisation. Orbitals of like energies are listed together. Atoms beyond Ne have that basis uncontracted, and SBKJC core potentials, after Huo and Kim (Chem. Phys. Lett. 319, 576). Ionisation from those cores is left out.", "on_G₀W₀'s_levels": "The same sum, on ωB97X-D3(BJ)'s orbitals in that basis, with their binding energies from PySCF's G₀W₀ (density-fitted, by analytic continuation), and with no level moved. Each estimates a band of the photoelectron spectrum, without spin–orbit coupling, though beyond about 20 eV a real band often breaks up into satellites. Levels that DFT puts deeper than 40 eV only keep DFT's energies, and are marked so. A level's make-up is Löwdin's, in the free atoms' orbitals.", "dipole_and_polarisability": "ωB97M-V without its VV10 term, in PySCF, with all electrons in x2c-TZVPPall and diffuse functions. The polarisability is the electronic part alone, from the dipole in small static fields."}, "checks_against_measurements": ["On 13 measured peak cross sections of main-group molecules (etchants, CO2 and halides of Si, Ga, Ge and Sn), BEB on Hartree–Fock's levels is off by a mean of 1.54 Å² (20.6%), and it misses the limits that were set beforehand (20% in values, 50% in their differences, and 85% of those with the right sign). Its mean signed error is -9.8%, and its largest is 3.71 Å². Its differences between related molecules are 38% off, and 10 of the 11 that are clearly not zero have the right sign. On those 13, BEB on G₀W₀'s levels is off by 22.7%, and misses the limits too. On 7 more (alcohols, oxides of nitrogen and C2H2), which are too few to judge, the two are off by 12.5% and 20.6%, or 16.1% and 19.5% with a rough value for SiMe4.", "The rates, and the cross sections away from the peak, aren't checked.", "On 240 measured photoelectron bands up to 20 eV, of 50 small closed-shell molecules with no metal (matched in order), G₀W₀ is off by a mean of 0.24 eV (1.6%) and at most 1.0 eV, which passes the limit of 3% that was set beforehand. On 58 measured first bands of closed shells, many with heavy atoms, G₀W₀ is off by a mean of 0.15 eV (1.3%) and at most 0.5 eV, which passes the limit of 3% that was set beforehand. Radicals' aren't checked.", "On 16 measured polarisabilities (of hydrides, halides, three metallocenes and OsO4), ωB97M-V is off by a mean of 0.31 Å³ (3.6%), which passes the limit of 6% that was set beforehand, as do its trends. It had no case like this one, so this counts as unchecked."], "vertical_ionisation_energy_eV": {"ωB97M-V": 9.45, "PBE0-D3(BJ)": 9.31, "r²SCAN-D4": 9.28, "B2GP-PLYP-D3(BJ)": 9.54, "CCSD(T)": 9.59}, "Hartree–Fock_orbitals_[binding_eV,kinetic_eV,electrons]": [[11.0, 47.4, 2], [11.1, 53.4, 2, "moved to the ionisation energy"], [11.6, 22.2, 2], [13.5, 31.8, 2], [13.9, 33.7, 2], [14.5, 31.1, 2], [15.4, 35.1, 2], [16.5, 36.1, 2], [17.4, 29.8, 2], [22.1, 40.2, 2], [26.7, 52.3, 2], [28.2, 118.5, 10], [35.1, 68.9, 2], [97.6, 89.6, 6], [144.8, 59.7, 2], [305.6, 436.0, 4], [558.0, 794.5, 2]], "BEB_cross_section_Å²": {"10 eV": 0.0577, "12 eV": 0.407, "15 eV": 1.49, "20 eV": 3.96, "30 eV": 7.52, "50 eV": 10.8, "70 eV": 11.7, "100 eV": 11.6, "200 eV": 9.53, "500 eV": 5.82, "1000 eV": 3.6}, "its_peak": {"eV": 80, "Å²": 11.7}, "BEB_rate_coefficient_for_Maxwellian_electrons_m³_per_s": {"kT = 2 eV": {"value": 2.5e-16, "with_the_methods'_highest_and_lowest_ionisation_energies": [2.4e-16, 2.6e-16]}, "kT = 3 eV": {"value": 2.1e-15, "with_the_methods'_highest_and_lowest_ionisation_energies": [2e-15, 2.2e-15]}, "kT = 5 eV": {"value": 1.4e-14, "with_the_methods'_highest_and_lowest_ionisation_energies": [1.4e-14, 1.4e-14]}, "kT = 10 eV": {"value": 7.6e-14, "with_the_methods'_highest_and_lowest_ionisation_energies": [7.6e-14, 7.7e-14]}}, "on_G₀W₀'s_levels": {"G₀W₀_levels_[binding_eV,kinetic_eV,electrons,make-up]": [[9.8, 54.5, 4, "66% O 2p"], [11.2, 21.5, 2, "65% H 1s, 25% In 5p"], [12.8, 36.0, 2, "36% H 1s, 30% C 2p"], [13.1, 33.6, 2, "45% C 2p, 36% H 1s"], [13.6, 34.7, 2, "47% C 2p, 24% H 1s"], [14.4, 30.1, 2, "42% C 2p, 26% H 1s"], [15.3, 34.5, 2, "44% C 2p, 22% O 2p"], [16.1, 29.8, 2, "42% C 2p, 22% H 1s"], [19.9, 41.9, 2, "31% H 1s, 30% C 2s"], [23.5, 61.2, 2, "36% C 2s, 22% In 4d"], [24.8, 103.9, 2, "81% In 4d"], [24.9, 118.0, 8, "96% In 4d"], [29.7, 68.9, 2, "61% O 2s"], [85.3, 89.9, 6, "100% In 4p", "DFT's"], [128.5, 60.5, 2, "99% In 4s", "DFT's"], [279.7, 435.5, 4, "99% C 1s", "DFT's"], [521.8, 793.9, 2, "100% O 1s", "DFT's"]], "BEB_cross_section_Å²": {"10 eV": 0.028, "12 eV": 0.524, "15 eV": 1.86, "20 eV": 4.63, "30 eV": 8.6, "50 eV": 12.1, "70 eV": 12.9, "100 eV": 12.8, "200 eV": 10.5, "500 eV": 6.37, "1000 eV": 3.93}, "its_peak": {"eV": 78, "Å²": 13.0}, "BEB_rate_coefficient_for_Maxwellian_electrons_m³_per_s": {"kT = 2 eV": 3e-16, "kT = 3 eV": 2.5e-15, "kT = 5 eV": 1.7e-14, "kT = 10 eV": 8.7e-14}, "agreement": "Its first level, at 9.76 eV, is 3% above ωB97M-V's vertical ionisation energy. Its peak is 11% above that on Hartree–Fock's levels, and its rate at kT = 3 eV is 20% above theirs."}, "in_ωB97M-V": {"dipole_moment_D": 1.54, "mean_polarisability_Å³": 10.0}, "atoms_in_ωB97X-D3(BJ)_Å": "In 0.000 0.000 0.000; H -0.127 1.520 0.774; H -1.047 -0.913 -0.980; C 2.399 -0.716 2.604; C 2.706 -0.344 1.161; O 1.758 -0.884 0.269; H 3.176 -0.348 3.282; H 2.331 -1.802 2.706; H 1.444 -0.280 2.918; H 2.765 0.753 1.074; H 3.693 -0.736 0.883", "run_times": ["ωB97X-D3(BJ) relaxations of a neutral species, with its vibrations, and its single points in four functionals and with spin–orbit coupling, and its ions at that structure, its Hartree–Fock orbitals and its dipole in small fields, in PySCF (11 atoms): 727 s on 4 vCPUs (AMD EPYC).", "ωB97X-D3(BJ) single points of a neutral and its cation, with the neutral's Hartree–Fock orbitals and G0W0 levels, in PySCF (11 atoms): 43 s on 4 vCPUs (Intel Xeon)."]}